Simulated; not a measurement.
{"formula": "NbTe3", "space_group": "Cmcm", "property": "phonon-limited electrical resistivity", "method": {"name": "Harmonic phonons and their coupling to the electrons by linear response in r²SCAN, without spin–orbit coupling, and then the Boltzmann equation, whose result our own script scales to the converged plasma energy", "program": "dft", "known_error": "In our tests it gave 0.35 to 1.6 times the measured resistivities of 37 compounds, and typically 0.85 times."}, "notes": ["The mesh of phonons stands for a supercell 14 Å wide. The electrons' smearing of 0.4 eV, with which the phonons were calculated, can hide a weak charge-density wave. For the sums over the Fermi surface, the phonons and their coupling were interpolated onto a much denser mesh.", "The resistivity that is given without an axis is the inverse of the conductivity's mean over directions, the mean free path is a mean too, and the plasma energy a root mean square.", "In our tests on 20 superconductors, λ in r²SCAN was typically 1.5 times the value inferred from experiment."], "values": {"resistivity_300K_microohm_cm": 60, "resistivity_by_axis_300K_microohm_cm": {"a": 29, "b": 390, "c": 79}, "resistivity_rise_300K_percent_per_K": 0.35, "resistivity_77K_microohm_cm": 11, "resistivity_of_8nm_wire_along_best_of_three_axes_300K_microohm_cm": 36, "current_weighted_mean_free_path_300K_nm": 4.5, "drude_lifetime_300K_fs": 8.8, "electronic_thermal_conductivity_by_wiedemann_franz_300K_W_per_m_K": 12, "plasma_energy_eV": 3.1, "plasma_energy_by_axis_eV": {"a": 4.3, "b": 1.2, "c": 2.8}, "root_mean_square_fermi_speed_1e6_m_per_s": 0.48, "states_of_both_spins_at_fermi_level_per_eV_per_atom": 0.43, "electron_phonon_coupling_lambda": 0.49, "transport_electron_phonon_coupling": 0.48, "phonon_energy_below_which_half_of_the_transport_coupling_lies_meV": 11, "phonon_energy_below_which_half_of_the_resistivity_at_77K_lies_meV": 10}, "structure": {"cell": {"a": 3.638, "b": 13.539, "c": 8.71}, "sites": [["Nb", "4c", 0, 0.238, 0.25], ["Te", "4c", 0, 0.5807, 0.25], ["Te", "8f", 0, 0.1488, 0.5649]], "relaxed_in": "r²SCAN+rVV10", "starting_structure": "a calculated one from the Alexandria database"}, "ground_state": {"method": "r²SCAN+rVV10", "program": "dft", "energy_above_hull_meV_per_atom": 17, "magnetic_order": "none"}, "notes_on_the_results": {"notes": ["The values aren't for the structure given, but for the one to which it relaxes again in r²SCAN without dispersion forces, where its volume is 3.8% larger and its cell's proportions change by 2%.", "In μΩ cm, the resistivity is 1207 times the transport coupling, λ_tr, over the square of the plasma energy in eV, times 0.97 for how fully 300 K excites the phonons, and times 0.98 for the rest: the current favours the states that scatter least, and the bands change within kT of the Fermi level. The rise with temperature and the value at 77 K are by Ziman's formula, which at 77 K lay 10 to 80% above the full Boltzmann equation in our tests.", "The wire is a square one along a, the best of three directions at right angles, whose walls scatter every electron diffusely. Wires in other directions may differ: in our two tests on cubic metals, they gave up to 7% more in NiAl, and about twice as much in ReO₃.", "The mean free path isn't scaled to the converged plasma energy, and its convergence with the mesh for the Fermi surface wasn't checked. With an eighth of the points on the mesh for the Fermi surface, the resistivity comes out 1% higher, and changes by up to 2% along single directions, and the wire's differs by 2%. The full mesh's density of states is within 3% of the converged one. There were 2 runs, in which the phonons' mesh, the k-points and the Fermi surface's mesh stood for supercells of the following widths. At 12, 35 and 92 Å, the softest phonons depended much on their interpolation, and λ was 0.50. The run at 14, 28 and 111 Å gave this result. At q = (0, 1, 0), q = (0.5, 0.5, 0) and q = (0.5, 0.5, 0.5) in the reciprocal axes of the cell that is given, where a distortion would double the primitive cell, the phonons are merely interpolated, so an instability there could be missed. Plainly interpolated, some phonons would be imaginary, and only their correction on a finer mesh of k-points makes them real, so λ is rougher than usual."]}, "run_times": {"this_property": ["r²SCAN single point (8 atoms, 40 k-points): 4 s on 4 vCPUs (AMD EPYC 9R45).", "r²SCAN relaxation, 2 runs (8 atoms, 6 steps): 17 s (240 k-points) and 77 s (432 k-points) on 4 vCPUs.", "r²SCAN DFPT electron–phonon coupling with its ground state, Boltzmann resistivity and Eliashberg equations, 2 runs (8 atoms, 10-point q-mesh, 5,120-point fine k- and q-mesh): 38 min (80 k-points) and 73 min (270 k-points) on 60 vCPUs (Intel Xeon).", "Together these used 111 vCPU-hours."]}}